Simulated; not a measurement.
{"formula": "AgNiGaF6", "space_group": "P-31c", "property": "lattice thermal conductivity", "of": {"temperature_K": 300}, "method": {"name": "the phonons' Boltzmann equation with three-phonon, four-phonon and isotope scattering but none by spins, and wave-like tunnelling between branches, on forces from r²SCAN+U", "program": "The DFT code, phono3py 4.13 and FourPhonon 1.3, with our own scripts for the force constants", "known_error": "In our test of r²SCAN near 300 K on 44 crystals that are bonded in three dimensions, it lay typically 13% above single crystals' measured values and 50% above polycrystals', and one in ten was off by a factor of 2. None of those was a metal or a magnet, or held hydrogen."}, "notes": ["The crystal is taken as perfectly ordered, and any mixing of its elements on one kind of site, as in a solid solution, would usually lower the conductivity, and greatly if their masses differ widely.", "The conductivity is a mean over directions, for the perfect lattice as it is at 0 K, whether or not that survives to this temperature.", "The force constants were fitted to the forces in 78 randomly displaced supercells, with Born charges found by perturbation theory with PBEsol+U, on the crystal as relaxed in that, with a U of 6.2 eV on Ni.", "The forces are those of the ferromagnetic state that was calculated, at 0 K. Heat that the spins carry is left out, and so is their scattering of phonons. That scattering would lower the lattice's part, above all where the spins are disordered. In our test at 300 K, MnF₂, MnO and MnTe, and NiO and Fe₂O₃ with a U, came out at 0.7 to 1.4 times their measured conductivities, but Cr₂O₃ at 3.4 times.", "The strongest bonds set the cubic forces' share, which says little of a loosely held atom.", "The carriers' medians are weighted by the heat that each mode carries, and that of the free path needn't be the product of the other two. These medians follow whichever modes still carry the heat, so more scattering can raise them.", "The carriers' speed along a direction is only its part that way, and the figures that name no direction are of the mean.", "Branches are counted from the lowest at each wavevector.", "The phonons' mesh has 405 wavevectors, and a listed mode's share of the heat is that of all its equivalent wavevectors together. The modes nearest Γ also stand for the longer waves that the mesh misses, so their shares, and those of the lowest frequencies, depend on the mesh. The four-phonon rates are sampled at random, so the lifetime and share of a mode that is scattered mostly that way can be far off.", "Tunnelling between branches is in the conductivity, and is left out of the shares of the heat and of the medians.", "The heat capacity and the diffusivity too are the vibrations' alone.", "Wavevectors q are in the reciprocal axes of the conventional cell.", "The remaining notes are on the crystal's structure and ground state.", "In our tests on five chlorides and bromides, the gap in r²SCAN with a U was up to 1.5 eV too narrow. We have tested no fluoride, whose gap may be several eV too narrow.", "r²SCAN+U can choose the wrong magnetic order, or give one to a crystal that really has none."], "caution": "Some of these results are doubtful; see the notes after them.", "values": {"conductivity_W_per_m_K": 2.0, "conductivity_by_axis_W_per_m_K": {"a": 2.5, "b": 2.5, "c": 1.1}, "isotopically_pure_conductivity_W_per_m_K": 2.1, "conductivity_in_100_nm_grains_W_per_m_K": 1.8, "conductivity_by_axis_within_one_100_nm_grain_W_per_m_K": {"a": 2.3, "b": 2.3, "c": 0.93}, "frequency_below_which_heat_is_carried_in_100_nm_grains_cm-1": {"50%": 55, "90%": 229}, "percent_of_heat_by_the_lowest_three_branches_in_100_nm_grains": 43, "lattice_thermal_diffusivity_mm2_per_s": 0.79, "isochoric_heat_capacity_MJ_per_m3_K": 2.6, "heat_carriers": {"median_free_path_nm": 7.4, "median_speed_km_per_s": 1.8, "median_lifetime_ps": 4.1, "percent_of_heat_capacity_that_carries_half_the_heat": 2.6}, "heat_carriers_along_the_best_direction": {"median_speed_km_per_s": 1.5, "median_lifetime_ps": 4.1, "percent_of_heat_capacity_that_carries_half_the_heat": 1.7}, "heat_carriers_along_the_worst_direction": {"median_speed_km_per_s": 1.2, "median_lifetime_ps": 4.4, "percent_of_heat_capacity_that_carries_half_the_heat": 0.83}, "frequency_below_which_heat_is_carried_cm-1": {"50%": 52, "90%": 226}, "percent_of_heat_by_frequency_cm-1": {"0 to 50": 47, "50 to 100": 27, "100 to 150": 6, "150 to 200": 4, "200 to 250": 9, "250 to 300": 1, "300 to 350": 1, "over 350": 4}, "percent_of_heat_by_branch": {"1": 12, "2": 19, "3": 17, "4": 13, "5": 6, "6": 4, "7 to 54": 29}, "modes_that_carry_the_most_heat": [{"branch": 3, "at": "q = (1/9, 0, 0)", "equivalent_wavevectors": 6, "frequency_cm-1": 40, "speed_km_per_s": 4.7, "lifetime_ps": 12, "percent_of_heat": 7.2}, {"branch": 4, "at": "q = (1/9, 0, 1/5)", "equivalent_wavevectors": 12, "frequency_cm-1": 45, "speed_km_per_s": 4.3, "lifetime_ps": 5.2, "percent_of_heat": 4.3}, {"branch": 2, "at": "q = (1/9, 0, 1/5)", "equivalent_wavevectors": 12, "frequency_cm-1": 22, "speed_km_per_s": 2.3, "lifetime_ps": 16, "percent_of_heat": 3.8}, {"branch": 2, "at": "q = (1/9, 0, 0)", "equivalent_wavevectors": 6, "frequency_cm-1": 20, "speed_km_per_s": 2.4, "lifetime_ps": 16, "percent_of_heat": 2.7}, {"branch": 1, "at": "q = (1/9, 0, 1/5)", "equivalent_wavevectors": 12, "frequency_cm-1": 19, "speed_km_per_s": 1.8, "lifetime_ps": 16, "percent_of_heat": 2.3}, {"branch": 3, "at": "q = (0, 0, 1/5)", "equivalent_wavevectors": 2, "frequency_cm-1": 21, "speed_km_per_s": 3.2, "lifetime_ps": 27, "percent_of_heat": 2.0}, {"branch": 5, "at": "q = (1/9, 0, 2/5)", "equivalent_wavevectors": 12, "frequency_cm-1": 54, "speed_km_per_s": 3.4, "lifetime_ps": 4.4, "percent_of_heat": 1.9}, {"branch": 2, "at": "q = (1/9, 1/9, 0)", "equivalent_wavevectors": 6, "frequency_cm-1": 33, "speed_km_per_s": 2.3, "lifetime_ps": 15, "percent_of_heat": 1.5}], "heat_capacity_weighted_anharmonic_linewidth_percent_of_frequency": 3.0, "cubic_forces_at_classical_thermal_displacements_percent_of_harmonic": 20, "four_phonon_percent_of_heat_carrying_phonons_scattering": 16, "tunnelling_percent_of_conductivity": 16}, "structure": {"cell": {"a": 5.203, "c": 10.364}, "sites": [["Ag", "2b", 0, 0, 0], ["Ni", "2c", "1/3", "2/3", 0.25], ["Ga", "2d", "2/3", "1/3", 0.25], ["F", "12i", 0.0159, 0.3779, 0.6484]], "relaxed_in": "r²SCAN+U (U = 2.4 eV on Ni)", "starting_structure": "a calculated one from the Alexandria database"}, "ground_state": {"method": "r²SCAN+U", "program": "dft", "energy_above_hull_meV_per_atom": 24, "magnetic_order": "ferromagnetic", "kind_of_order_is_decided_in_this_method": false}, "notes_on_the_results": {"notes": ["The conductivity would be 18% higher without four-phonon scattering, and unchanged in the relaxation-time approximation.", "Our own correction for the longest sound waves, which phono3py's mesh samples poorly, gives 9% of the conductivity.", "The grains' walls are taken to scatter every phonon. The conductivity in grains includes 0.32 W/(m K) of tunnelling, which was calculated again with the walls' scattering added to the modes' widths. The values by axis within one grain include tunnelling.", "Tunnelling isn't calculated again for the mean values without four-phonon scattering and with one isotope of each element, but is held at 0.32 W/(m K).", "By the fitted force constants, the lowest optical mode at Γ is 48 cm⁻¹, moving the atoms mostly perpendicular to c, with 48% of its kinetic energy on F, 28% on Ga and 24% on Ni; and the lowest mode of the waves that double the cell, at A, is 29 cm⁻¹, moving the atoms mostly perpendicular to c, with 35% of its kinetic energy on F, 26% on Ag, 21% on Ga and 18% on Ni. Under 40 cm⁻¹ the fit can be off by tens of cm⁻¹, and can hide a weak instability. A mode can be low because its atoms are heavy, so these shares needn't show which atom is held most loosely.", "A separate calculation of its harmonic spectrum, by frozen waves, found no imaginary mode at its own wavevectors.", "The remaining notes are on the crystal's structure and ground state.", "The magnetic order is undecided, since the lowest states are too close to rank with confidence."]}, "run_times": {"this_property": ["Drawing of randomly displaced supercells: 2 s on 4 vCPUs (AMD EPYC).", "r²SCAN+U single point, 82 runs (spin-polarised): from 15 s (54 atoms, 2×2×2 k-mesh) to 60 s (90 atoms, 2×2×2 k-mesh) on 16 vCPUs, summing to 43 min.", "PBEsol+U single point, 2 runs (18 atoms, spin-polarised): 13 s (48 k-points) and 26 s (196 k-points) on 4 vCPUs (AMD EPYC).", "PBEsol+U relaxation (18 atoms, 48 k-points, spin-polarised, 5 steps): 17 s on 4 vCPUs (AMD EPYC).", "PBEsol+U single point with band energies, 2 runs (18 atoms, 196 k-points, spin-polarised): 10 s (bands at 35 k-points) and 10 s (bands at 27 k-points) on 16 vCPUs (AMD EPYC).", "PBEsol+U DFPT permittivity and Born charges with their ground state (18 atoms, 75 k-points, further k-points of its own for the field's response, spin-polarised): 36 s on 16 vCPUs (AMD EPYC).", "phono3py and FourPhonon, phonon Boltzmann transport with three-phonon scattering and randomly sampled four-phonon processes, after a fit of force constants to given forces (18 atoms, 405 three-phonon q-points): 3.6 min on 16 vCPUs (AMD EPYC).", "Together these used 13 vCPU-hours."]}}